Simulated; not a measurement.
{"formula": "La2NTeF", "space_group": "I-4m2", "property": "piezoelectric response", "method": {"name": "r²SCAN, from the Berry phases and stresses of strained cells, the Born charges and the vibrations at Γ, at 0 K", "program": "dft", "known_error": "In our tests of r²SCAN on three crystals like wurtzite, d₃₃ was 2 to 20% from the measured one, and a soft crystal's coefficients, or those whose electrons' and atoms' parts largely cancel, can be much further off."}, "notes": ["The coefficients are the independent ones of one domain, in Voigt's notation, with x along a and y in the plane of a and b. e is for a held strain, and d for a free crystal. Both change sign in the inverted crystal.", "The values leave out spin–orbit coupling.", "The remaining notes are on the crystal's structure and ground state.", "The gap in r²SCAN is typically 20 to 30% too narrow, by our tests.", "With spin–orbit coupling a gap in r²SCAN is usually too narrow, so it needn't be nearer the real one than the gap without."], "values": {"largest_longitudinal_e_C_per_m2": 0.42, "largest_longitudinal_d_pC_per_N": 12.6, "largest_shear_d_pC_per_N": 34.1, "size_of_hydrostatic_d_pC_per_N": 0.0, "largest_longitudinal_g_mV_m_per_N": 42.9, "largest_thickness_coupling_k2_percent": 0.5, "largest_shear_thickness_coupling_k2_percent": 5.5, "largest_clamped_film_e31f_C_per_m2": 0.82, "largest_harvesting_figure_GPa": 2.1, "e_C_per_m2": {"e15": 0.62, "e31": -0.15}, "d_pC_per_N": {"d15": 34.1, "d31": -1.3}, "elastic_constants_GPa": {"C11": 148, "C12": 34.1, "C13": 37.5, "C33": 102, "C44": 18.3, "C66": 42.4}}, "structure": {"cell": {"a": 4.139, "c": 13.339}, "sites": [["La", "4e", 0, 0, 0.3449], ["N", "2c", 0, 0.5, 0.25], ["Te", "2a", 0, 0, 0], ["F", "2d", 0, 0.5, 0.75]], "relaxed_in": "r²SCAN", "starting_structure": "a calculated one from the Alexandria database"}, "ground_state": {"method": "r²SCAN", "program": "dft", "energy_above_hull_meV_per_atom": 79, "magnetic_order": "none"}, "notes_on_the_results": {"notes": ["The longitudinal e is largest in size along (x, y, z) = (0.82, 0.00, 0.58), at +0.42 C/m². Of that, −0.35 comes from the electrons with the atoms held, and +0.77 from the atoms' shifts, to which the vibration at 66 cm⁻¹ (54% Te and 46% La, by kinetic energy) gives +0.92.", "A plate's most nearly longitudinal thickness vibration has a coupling k² of up to 0.5%, with the plate's normal along (x, y, z) = (0.68, 0.00, 0.73). Along it, the static permittivity with the cell held is 28.5, and the stiffness against stretching is 98 GPa. A shear thickness vibration's k² is up to 5.5%, with the normal along a. Its motion is along (x, y, z) = (0.00, 0.00, 1.00), with an e of 0.62 C/m² in size and a stiffness at zero field of 18.3 GPa. The static permittivity along that normal is 41.6.", "In a film that its substrate holds in the plane, the transverse coefficient e₃₁,f, which is the charge on its faces for a stretch in the plane, is up to 0.82 C/m² in size, with the film's normal along (x, y, z) = (0.20, 0.86, 0.47). With that normal, e₃₁,f is +0.82 C/m² for a stretch along (x, y, z) = (0.23, −0.51, 0.83), against +0.03 for one across that. Of the +0.82, −0.43 comes from the electrons with the atoms held, and +1.25 from the atoms' shifts, to which the vibration at 66 cm⁻¹ (54% Te and 46% La, by kinetic energy) gives +1.57. The harvesting figure e₃₁,f²/ε is up to 2.1 GPa, with the normal along (x, y, z) = (0.12, 0.80, 0.58), where e₃₁,f is 0.80 C/m² in size and the film's relative permittivity is 33.7.", "In size, the largest longitudinal d is 12.6 pC/N, along (x, y, z) = (0.82, 0.00, 0.58). The largest voltage coefficient g of a plate with electrodes on its faces, which is d over the free crystal's permittivity, both along its normal, is 42.9 mV m/N, along (x, y, z) = (0.73, 0.00, 0.69). The largest shear coefficient of any cut is 34.1 pC/N in size, with the field along a, and the shear in a plane that contains the field. The crystal isn't polar, so an equal pressure on all sides gives no polarisation.", "The remaining notes are on the crystal's structure and ground state.", "The crystal lies 79 meV per atom above another structure of this formula, one from our own calculations in space group Cmme."]}, "run_times": {"this_property": ["r²SCAN DFPT Γ-point phonons, permittivity and Born charges with their ground state (5 atoms, 147 k-points, further k-points of its own for the field's response): 2.8 min on 4 vCPUs (Intel Xeon).", "r²SCAN single point with Berry-phase polarisation, 5 runs (5 atoms, 6×6×6 k-mesh): 10 to 31 s each on 4 vCPUs, summing to 85 s.", "Together these used 17 vCPU-minutes."]}}